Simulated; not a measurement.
{"formula": "Y3Mg2Ir2PtZn", "space_group": "Amm2", "property": "surface energy and work function", "of": {"face": "(0 1 1)", "terminations": ["YMgPt, with Zn at 1.56 Å beneath it as cut", "Mg, with Ir at 0.55 Å beneath it as cut"]}, "method": {"name": "r²SCAN on a slab", "program": "dft", "known_error": "In our r²SCAN tests, work functions were 0.2 eV too low on average and up to 0.7 (37 faces of 16 crystals), and five elements' mean surface energies within 21% of measurement; compounds' are untested."}, "notes": ["The surface stress is rough: in our test on one face of a metal, it went from 0.8 to 1.9 N/m with the mesh and the thickness.", "The cut breaks 13.9 Y–Mg (3.28 to 3.32 Å), 6.9 Mg–Pt (2.68 Å), 6.9 Y–Ir (3.00 Å), 3.5 Mg–Ir (2.78 Å), 3.5 Mg–Mg (3.07 Å), 3.5 Mg–Zn (3.13 Å) and 3.5 Y–Pt (3.11 Å) bonds per nm², for the two new faces together.", "The slab's two sides differ, so its energy and stress are their means, and any pair of numbers is in the order of the terminations.", "The slab is bare and stoichiometric. A learned potential (PET-OMat) chose its cut and starting positions, from which r²SCAN relaxed it, with its middle held. A reconstruction may have been missed, and no other thickness was tried.", "The values leave out spin–orbit coupling."], "structure": {"cell": {"a": 3.971, "b": 12.562, "c": 7.253}, "sites": [["Y", "2a", 0, 0, 0], ["Y", "4d", 0, 0.2017, 0.3671], ["Mg", "4e", 0.5, 0.1221, 0.7003], ["Ir", "4e", 0.5, 0.1667, 0.0763], ["Pt", "2a", 0, 0, 0.5708], ["Zn", "2b", 0.5, 0, 0.3234]], "relaxed_in": "r²SCAN", "starting_structure": "a calculated one from the Open Quantum Materials Database", "slab": {"atoms": 18, "thickness_A": 12.6, "surface_cell": {"a": 3.97, "b": 7.25, "gamma": 90.0}}}, "values": {"mean_surface_energy_J_per_m2": 1.3, "work_function_eV": [3.36, 3.72], "mean_tensile_surface_stress_averaged_over_directions_N_per_m": 0.8, "outer_atoms_move_out_from_slab_middle_A": [{"Mg": 0.13, "Pt": -0.21, "Y": -0.14}, {"Mg": 0.08}]}, "ground_state": {"method": "r²SCAN", "program": "dft", "energy_above_hull_meV_per_atom": 4, "magnetic_order": "none"}, "notes_on_the_results": {"notes": ["Another cut of this face gives 1.32 J/m², as the mean of its two sides."]}, "run_times": {"this_property": ["The learned potential PET-OMat, first guess at the structure, which DFT may not use (9 atoms): 11 s on 4 vCPUs (AMD EPYC).", "The learned potential PET-OMat, screening and relaxations of candidate slabs, 4 runs (at most 112 atoms): from 53 s (1 face) to 4.0 min (12 faces) on 16 vCPUs (AMD EPYC), summing to 6.9 min.", "r²SCAN relaxation in a fixed cell, 5 runs (cell with vacuum): from 37 s (18 atoms, 50 k-points, 5 steps) to 2.1 min (54 atoms, 15 k-points, 6 steps) on 16 vCPUs (Intel Xeon), summing to 5.7 min.", "r²SCAN single point, 9 runs: from 28 s (18 atoms, 112 k-points, cell with vacuum) to 2.6 min (54 atoms, 35 k-points, cell with vacuum) on 16 vCPUs, summing to 11 min.", "Together these used 6.4 vCPU-hours.", "These runs were for 5 cuts of its faces together."]}}